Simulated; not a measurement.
{"material": "amorphous SiO₂/largely crystalline HfO₂ with an oxide layer of 75% Pa and 25% V", "family": "dipole layers between amorphous silica and largely crystalline hafnia", "design": {"dopant": "V", "codopant": "Pa", "share": 75}, "added_cations_1e14_per_cm2": {"Pa": 5.44, "V": 1.81}, "method": "Learned potentials made this structure. NEP89 quenched the two films, and PET-MAD relaxed them, and then, with every mass set to 25 u, melted the middle of the stack at 5000 K, held it at 3200 K for 4.5 ps, cooled it to 1400 K in 9 ps and then to 100 K, and relaxed it. r²SCAN at 500 eV (PAW, Γ point, dipole correction) then relaxed it for up to 12 steps, towards 0.12 eV/Å. Atoms tagged 0 stayed where the potentials put them, and those tagged 2 moved as one body. The undoped stacks' and crystalline oxides' values were calculated beforehand in the DFT code, with the same PAW files. A threshold shift is the vacuum step of a blank, which is the same stack with a layer of HfO₂, less this stack's.", "check_against_measurements": "This method missed its check: for six elements, differences between mean shifts were 0.32 V off, where 0.25 was allowed and predicting no change gives 0.44. That supports a large change's direction, and not its size. The other quantities are unchecked. No measured shift was compared for Pa. No measured shift was compared for V.", "limits": "There is no silicon channel, gate metal or fixed charge, and the layer was put at the interface by hand. The potentials have no explicit long-range electrostatics. PET-MAD's energies favour large dipoles more than r²SCAN's do, so it probably exaggerates differences between layers. The slab's free faces can set its gap. The melt's height is fixed by an assumed volume for each oxide, which the added thickness mostly repeats.", "note": "This is one small glass. Its step scatters from glass to glass by 0.6 to 1.2 V, depending on the layer, so only the mean of many is a prediction. A state's shares are as the DFT code divides it among the atoms, and another division would give other shares.", "zero_of_the_shifts": "The blank only adds HfO₂ to HfO₂, which should shift nothing, yet its vacuum step lies 0.26 ± 0.05 V from that of the stack with no layer, for an unknown cause. So the zero of these shifts is unsure by about that much, and those from the blank were mostly more negative than the measured ones.", "threshold_shift_of_all_cells_V": {"mean": -0.267, "standard_error": 0.06, "cells": 127, "mean_from_the_stack_with_no_layer": -0.001}, "r2SCAN": {"vacuum_step_hafnia_less_silica_eV": -0.346, "slab_gap_eV": 1.996, "highest_filled_state_shares": {"O": 0.96, "Si": 0.0, "Hf": 0.04, "V": 0.0, "Pa": 0.0}, "lowest_empty_state_shares": {"O": 0.09, "Si": 0.01, "Hf": 0.0, "V": 0.0, "Pa": 0.9}, "threshold_shift_V": -0.661, "largest_force_left_eV_per_angstrom": 0.072, "dopants": {"Pa": {"effective_coordination_number": 5.5, "oxygen_bond_angstrom": 2.18, "share_of_its_oxygens_on_Si": 0.34, "share_of_its_oxygens_on_Hf": 0.45}, "V": {"effective_coordination_number": 3.92, "oxygen_bond_angstrom": 1.734, "share_of_its_oxygens_on_Si": 0.25, "share_of_its_oxygens_on_Hf": 0.38}}, "Si_O_Si_bridges": 41, "oxygens_on_one_Si": 14, "O_O_bonds": 0}, "structure_from_the_learned_potentials": {"cell_angstrom": [10.5, 10.5, 30.0], "elements": "O Si O Si O O O O O O Si O Si O O O O Si O Si O O O Si O O Si O O O O Si Si Si O O Si O Si O O O O O O O Si Si Si O Si O Si Si O Si O O O O Si O Si Si O O O O O O Si O O Hf O O Hf Hf Hf Hf O Hf O O Hf O Hf Hf Hf Hf O Hf O O O Hf O O Hf Hf O O O O O O O O O O O Hf Hf O O O O O Hf O Hf Hf O Hf Hf O O O Hf O O O O O O O Hf O O O O O O O O O V Pa O O O O O O V Pa O O O Pa O O O O Pa O O O O Pa Pa O", "tags": "0111001110100100101001000110011000001110001100011101000001111011111110112112122221121222211112211221122221221212112122212112111222211211111212111111111111111111111111111111", "positions_angstrom": [[3.092, 1.121, 7.618], [10.187, 8.112, 11.735], [5.247, 5.999, 9.855], [7.255, 8.296, 11.109], [2.183, 6.984, 5.827], [3.866, 6.94, 7.867], [0.524, 4.654, 9.151], [10.5, 6.953, 10.623], [4.157, 8.982, 13.847], [9.058, 6.115, 8.536], [2.149, 9.986, 11.196], [5.565, 9.463, 7.459], [1.804, 0.98, 8.583], [0.992, 3.785, 11.515], [3.583, 2.873, 5.804], [0.832, 9.074, 6.465], [6.411, 3.53, 10.0], [8.568, 6.41, 7.026], [1.948, 10.284, 9.622], [7.041, 9.083, 8.021], [3.903, 4.361, 8.101], [8.177, 6.004, 14.988], [1.005, 6.893, 8.138], [4.42, 4.039, 6.587], [9.868, 6.897, 6.136], [7.258, 6.7, 11.459], [4.972, 4.785, 18.692], [9.535, 0.22, 5.457], [8.294, 2.97, 8.086], [2.402, 0.85, 12.074], [3.413, 9.004, 11.334], [8.001, 0.454, 5.99], [0.483, 0.132, 6.192], [3.167, 1.306, 6.013], [6.786, 10.088, 5.252], [8.024, 4.979, 6.403], [1.66, 3.936, 10.033], [4.444, 6.819, 12.385], [6.182, 2.236, 11.11], [7.524, 7.674, 7.267], [7.779, 2.079, 5.811], [0.487, 0.898, 7.639], [7.034, 8.768, 9.579], [9.253, 4.46, 12.895], [7.997, 10.326, 7.519], [5.934, 3.531, 6.793], [3.774, 6.914, 6.223], [7.919, 2.862, 9.638], [4.815, 10.261, 14.615], [6.006, 8.939, 11.933], [7.532, 3.424, 6.735], [6.544, 0.088, 17.304], [3.947, 5.738, 8.974], [5.308, 9.598, 5.862], [4.627, 8.132, 5.511], [0.841, 7.464, 6.614], [4.285, 0.281, 5.445], [9.067, 3.511, 10.522], [10.299, 7.541, 13.254], [8.745, 8.798, 11.488], [3.723, 1.732, 12.43], [4.343, 5.45, 5.759], [0.02, 6.175, 9.194], [4.519, 8.421, 12.364], [7.415, 1.439, 10.359], [1.85, 2.423, 9.431], [4.736, 1.528, 11.142], [2.85, 5.107, 10.108], [9.891, 1.88, 12.439], [1.712, 0.873, 5.38], [9.958, 3.386, 11.881], [3.618, 3.294, 12.839], [3.849, 3.028, 22.741], [6.298, 8.966, 18.655], [5.576, 5.404, 20.044], [9.05, 8.275, 24.696], [7.82, 9.588, 15.889], [10.346, 3.024, 24.324], [2.435, 8.276, 23.223], [5.098, 3.024, 24.326], [6.57, 10.024, 22.934], [7.975, 2.421, 16.84], [6.382, 3.082, 12.462], [9.099, 6.523, 22.738], [9.024, 10.201, 20.606], [9.049, 1.277, 24.696], [10.346, 6.523, 24.324], [10.348, 10.023, 24.325], [7.683, 1.274, 23.22], [1.376, 5.098, 19.589], [2.477, 1.023, 21.046], [1.29, 1.309, 19.324], [6.404, 10.106, 14.628], [9.098, 10.023, 22.739], [3.8, 8.277, 24.699], [4.136, 6.634, 20.723], [2.623, 5.168, 21.099], [3.8, 4.781, 24.7], [2.434, 4.777, 23.224], [10.236, 8.26, 18.391], [0.252, 9.852, 19.496], [0.99, 4.774, 24.746], [3.8, 1.277, 24.699], [9.05, 4.776, 24.697], [1.321, 6.526, 22.935], [5.713, 5.082, 14.004], [9.1, 3.024, 22.738], [6.243, 8.273, 24.744], [9.696, 8.317, 16.331], [6.572, 3.024, 22.935], [1.198, 2.393, 14.731], [5.098, 10.023, 24.325], [7.617, 6.048, 16.958], [8.336, 9.398, 18.832], [6.242, 1.274, 24.747], [6.984, 7.989, 16.848], [1.321, 3.024, 22.937], [1.321, 10.026, 22.936], [7.684, 4.774, 23.221], [7.753, 1.185, 21.114], [2.433, 1.276, 23.224], [8.962, 6.345, 20.608], [5.286, 8.267, 20.319], [7.683, 8.275, 23.221], [3.717, 9.976, 20.568], [4.762, 3.194, 18.643], [1.648, 8.233, 17.779], [3.849, 10.025, 22.74], [5.097, 6.523, 24.324], [6.57, 6.524, 22.934], [3.85, 6.527, 22.74], [7.817, 4.772, 21.141], [7.878, 2.656, 18.766], [0.992, 8.274, 24.748], [1.13, 9.74, 14.697], [10.099, 4.482, 20.197], [8.666, 2.986, 20.538], [5.366, 0.132, 19.513], [3.404, 2.502, 16.264], [0.992, 1.274, 24.748], [9.102, 9.738, 14.246], [6.242, 4.773, 24.746], [0.217, 4.888, 15.063], [8.254, 8.252, 21.105], [2.778, 8.249, 21.013], [5.82, 5.257, 17.358], [0.243, 8.314, 14.805], [1.405, 3.573, 16.586], [4.141, 10.396, 16.066], [2.944, 0.228, 18.708], [10.151, 1.579, 20.447], [0.78, 9.312, 11.69], [8.915, 0.722, 16.333], [8.55, 6.693, 18.616], [9.152, 4.6, 14.674], [3.028, 7.082, 16.859], [4.435, 1.145, 13.788], [3.246, 5.074, 15.769], [1.208, 5.5, 17.57], [5.748, 5.255, 11.807], [6.093, 2.546, 16.148], [8.791, 2.814, 14.858], [3.532, 5.719, 18.728], [1.478, 7.273, 15.246], [4.649, 1.246, 17.675], [4.536, 8.124, 17.739], [0.282, 6.962, 19.881], [8.725, 4.324, 16.771], [0.57, 1.845, 17.367], [10.222, 1.029, 14.393], [4.628, 3.611, 14.866], [1.869, 3.25, 18.937]]}, "structure_after_r2SCAN": {"cell_angstrom": [10.5, 10.5, 30.0], "elements": "O Si O Si O O O O O O Si O Si O O O O Si O Si O O O Si O O Si O O O O Si Si Si O O Si O Si O O O O O O O Si Si Si O Si O Si Si O Si O O O O Si O Si Si O O O O O O Si O O Hf O O Hf Hf Hf Hf O Hf O O Hf O Hf Hf Hf Hf O Hf O O O Hf O O Hf Hf O O O O O O O O O O O Hf Hf O O O O O Hf O Hf Hf O Hf Hf O O O Hf O O O O O O O Hf O O O O O O O O O V Pa O O O O O O V Pa O O O Pa O O O O Pa O O O O Pa Pa O", "tags": "0111001110100100101001000110011000001110001100011101000001111011111110112112122221121222211112211221122221221212112122212112111222211211111212111111111111111111111111111111", "positions_angstrom": [[3.092, 1.121, 7.618], [10.256, 8.041, 11.757], [5.266, 5.94, 9.844], [7.293, 8.205, 11.091], [2.183, 6.984, 5.827], [3.866, 6.94, 7.867], [0.538, 4.637, 9.129], [10.551, 6.911, 10.616], [4.218, 8.898, 13.796], [9.058, 6.115, 8.536], [2.19, 9.939, 11.186], [5.565, 9.463, 7.459], [1.804, 0.98, 8.583], [1.094, 3.75, 11.507], [3.583, 2.873, 5.804], [0.832, 9.074, 6.465], [6.51, 3.486, 10.106], [8.568, 6.41, 7.026], [1.968, 10.287, 9.626], [7.041, 9.083, 8.021], [3.903, 4.361, 8.101], [8.46, 5.833, 15.026], [1.005, 6.893, 8.138], [4.42, 4.039, 6.587], [9.868, 6.897, 6.136], [7.234, 6.604, 11.431], [5.301, 4.57, 18.692], [9.535, 0.22, 5.457], [8.294, 2.97, 8.086], [2.529, 0.77, 12.095], [3.422, 8.904, 11.286], [8.001, 0.454, 5.99], [0.483, 0.132, 6.192], [3.167, 1.306, 6.013], [6.786, 10.088, 5.252], [8.024, 4.979, 6.403], [1.685, 3.931, 10.008], [4.481, 6.736, 12.348], [6.311, 2.134, 11.171], [7.524, 7.674, 7.267], [7.779, 2.079, 5.811], [0.487, 0.898, 7.639], [7.1, 8.747, 9.575], [9.425, 4.325, 12.929], [7.997, 10.326, 7.519], [5.934, 3.531, 6.793], [3.774, 6.914, 6.223], [7.995, 2.814, 9.652], [4.974, 10.095, 14.596], [6.026, 8.86, 11.878], [7.532, 3.424, 6.735], [6.79, -0.161, 17.24], [3.947, 5.738, 8.974], [5.308, 9.598, 5.862], [4.627, 8.132, 5.511], [0.841, 7.464, 6.614], [4.285, 0.281, 5.445], [9.183, 3.409, 10.519], [10.493, 7.401, 13.232], [8.778, 8.658, 11.534], [3.868, 1.626, 12.456], [4.343, 5.45, 5.759], [0.028, 6.156, 9.185], [4.544, 8.343, 12.311], [7.511, 1.373, 10.341], [1.868, 2.421, 9.411], [4.859, 1.424, 11.148], [2.852, 5.122, 10.097], [10.072, 1.758, 12.404], [1.712, 0.873, 5.38], [10.084, 3.273, 11.875], [3.819, 3.195, 12.879], [4.214, 2.786, 22.747], [6.598, 8.739, 18.617], [5.94, 5.198, 20.02], [9.414, 8.032, 24.701], [8.039, 9.374, 15.794], [10.711, 2.781, 24.329], [2.8, 8.034, 23.228], [5.463, 2.782, 24.331], [6.935, 9.782, 22.939], [8.325, 2.221, 16.844], [6.499, 2.922, 12.55], [9.464, 6.281, 22.743], [9.366, 9.966, 20.615], [9.414, 1.034, 24.701], [10.711, 6.281, 24.329], [10.712, 9.781, 24.33], [8.048, 1.032, 23.226], [1.727, 4.872, 19.576], [2.797, 0.779, 21.039], [1.599, 1.084, 19.338], [6.552, 9.831, 14.575], [9.463, 9.78, 22.744], [4.165, 8.035, 24.704], [4.488, 6.404, 20.744], [2.973, 4.937, 21.084], [4.165, 4.538, 24.705], [2.799, 4.535, 23.23], [10.523, 8.046, 18.365], [0.57, 9.647, 19.434], [1.356, 4.532, 24.751], [4.165, 1.035, 24.704], [9.415, 4.533, 24.702], [1.686, 6.284, 22.94], [5.854, 5.009, 13.926], [9.465, 2.782, 22.743], [6.608, 8.031, 24.749], [9.993, 8.134, 16.279], [6.936, 2.781, 22.94], [1.445, 2.124, 14.769], [5.462, 9.781, 24.33], [7.911, 5.836, 16.987], [8.626, 9.18, 18.847], [6.607, 1.031, 24.752], [7.325, 7.773, 16.825], [1.686, 2.782, 22.942], [1.686, 9.784, 22.941], [8.049, 4.532, 23.226], [8.104, 0.944, 21.108], [2.798, 1.033, 23.23], [9.334, 6.109, 20.622], [5.618, 8.045, 20.29], [8.048, 8.032, 23.226], [4.057, 9.748, 20.575], [5.082, 2.981, 18.66], [1.924, 7.986, 17.7], [4.214, 9.783, 22.746], [5.462, 6.281, 24.329], [6.935, 6.281, 22.939], [4.215, 6.285, 22.745], [8.18, 4.542, 21.131], [8.259, 2.432, 18.765], [1.357, 8.032, 24.753], [1.347, 9.59, 14.631], [10.474, 4.235, 20.204], [9.024, 2.751, 20.563], [5.672, -0.087, 19.48], [3.746, 2.341, 16.263], [1.357, 1.031, 24.753], [9.299, 9.589, 14.152], [6.607, 4.531, 24.751], [0.524, 4.692, 15.065], [8.634, 8.004, 21.105], [3.131, 8.014, 21.008], [6.113, 5.024, 17.326], [0.539, 8.12, 14.782], [1.698, 3.3, 16.579], [4.361, 10.256, 16.061], [3.273, 0.05, 18.686], [10.511, 1.343, 20.495], [0.8, 9.296, 11.683], [9.152, 0.489, 16.238], [8.871, 6.479, 18.621], [9.444, 4.431, 14.706], [3.305, 6.806, 16.856], [4.623, 1.008, 13.785], [3.559, 4.819, 15.742], [1.599, 5.275, 17.534], [5.747, 5.175, 11.793], [6.406, 2.349, 16.17], [9.11, 2.635, 14.863], [3.874, 5.505, 18.73], [1.821, 7.123, 15.152], [4.966, 1.033, 17.691], [4.848, 7.879, 17.655], [0.636, 6.727, 19.819], [9.033, 4.138, 16.764], [0.68, 1.722, 17.407], [10.422, 0.824, 14.315], [4.955, 3.424, 14.878], [2.207, 3.016, 18.856]]}, "run_times": ["melt and quench of 2 cells with the learned potential PET-MAD, 64 runs (172 atoms): 1,989 to 6,439 s each on 4 vCPUs (AMD EPYC, Intel Xeon).", "r²SCAN relaxation, 128 runs (172 atoms): 423 to 2,079 s each on 16 vCPUs (AMD EPYC, Intel Xeon).", "HSE06 single point, 4 runs (172 atoms): 623 to 1,666 s each on 16 vCPUs (AMD EPYC, Intel Xeon)."]}